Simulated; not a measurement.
{"formula": "SiO2", "space_group": "C2/c", "property": "point defect", "of": {"defect": "S on O's site", "site": ["O", "8f", 0.1059, 0.1607, 0.9315]}, "method": {"name": "HSE06 supercell at one k-point, with the atoms held where r²SCAN left them after a search in PBEsol, and corrected for its size", "program": "VASP 6.6.1, with our DFT code for the band gap and the permittivities, and pydefect 0.10.1 for the correction", "known_error": "This sort of defect wasn't checked systematically, but donors' levels deeper than 0.1 eV were 0.3 eV from measured ones on average, and anion vacancies' 0.5 eV."}, "notes": ["An electron that might trap itself beside it wasn't sought. Only the nearest neighbours are listed, so longer bonds may be left out.", "The remaining notes are on the crystal's structure and ground state.", "The gap in r²SCAN is typically 20 to 30% too narrow, by our tests."], "caution": "Some of these results are doubtful; see the notes after them.", "values": {"host_band_gap_eV": 7.77, "stable_charges": null, "transition_levels": [{"charges": "+1/0", "above_valence_band_eV": 1.62, "below_conduction_band_eV": 6.15}, {"charges": "0/-2", "above_valence_band_eV": null, "below_conduction_band_eV": null}]}, "structure": {"cell": {"a": 13.786, "b": 4.867, "c": 8.708, "beta": 128.84}, "sites": [["Si", "4e", 0, 0.0317, 0.25], ["Si", "8f", 0.1666, 0.2518, 0.1533], ["O", "8f", 0.0638, 0.2249, 0.1853], ["O", "8f", 0.1059, 0.1607, 0.9315], ["O", "8f", 0.2121, 0.4331, 0.6867]], "relaxed_in": "r²SCAN", "starting_structure": "a measured one from the Crystallography Open Database"}, "ground_state": {"method": "r²SCAN", "program": "our DFT code", "energy_above_hull_meV_per_atom": 0, "magnetic_order": "none"}, "notes_on_the_results": {"notes": ["Charges from +2 to −2 were calculated, in a supercell of 72 atoms whose images lie 9.7 Å apart. There, at one mean-value k-point, away from Γ, VASP relaxed 20 defect structures with PBEsol, and then, with r²SCAN, the best at each charge that the defect held. A relaxation stops, often at its first step in the second functional, once it is predicted to gain under 4 meV more in the first or 8 meV in the second, and that gain is counted. One that runs out of steps may have up to 50 meV left. The size correction (after Kumagai and Oba) uses a static permittivity of 4.2 to 4.6 by axis. Of three sites it is on the one that is lowest at a charge of 0, by 0.05 and 0.08 eV in PBEsol. Its other charges were started only there, and on another site its levels may differ.", "VASP then ran HSE06 on five of the defect's structures and on the perfect cell, with the atoms held. Those are the states that were stable in r²SCAN or might become so, and the hybrid hasn't tested any other charge. The valence-band top is the perfect cell's highest level, moved by r²SCAN's step from its k-point to the true top, and the gap of 7.8 eV is HSE06's by our DFT code.", "The study in r²SCAN has these doubts. At a charge of −2, but for the move of the conduction-band bottom to HSE06's, electrons are bound hardly more deeply than in the perfect crystal, if at all, and may lie on the host. So that charge isn't counted. Whether a charge more negative than 0 is stable isn't known, since that turns on an energy that this method can't give. The hybrid ran only on its structures, so a level beside a charge of −2 isn't settled here either.", "As the Fermi level rises through the gap, the defect's charge seems to go from +1 to 0, then −2. (+1/0) lies 1.62 eV above the valence-band top and 6.15 eV below the conduction-band bottom. (0/−2) isn't settled, and came out 7.70 eV above the valence-band top and 0.07 eV below the conduction-band bottom. It takes more than one electron at once (negative U), and there the charge −1 lies 0.77 eV higher.", "Counting from the valence-band top, the study from r²SCAN's energies, in the same gap, has (+1/0) at 1.74 eV; (0/−2) at 7.68 eV. Not all of that study's levels are settled.", "At a charge of 0, it has 2 Si at 2.06 to 2.09 Å, where O had 2 Si at 1.61 Å, and lies 0.6 Å off the site. At a charge of +1, with one unpaired electron and 78% of the atoms' spin on one S, it has 2 Si at 2.19 Å, where O had 2 Si at 1.61 Å, and lies 0.6 Å off the site. At a charge of −2, it has 2 Si at 2.04 to 2.20 Å, where O had 2 Si at 1.61 Å, and lies 0.6 Å off the site, and one O atom has moved 1.3 Å off its site.", "That near the conduction-band bottom, and at so high a charge, (0/−2) may not lie in the gap at all, given the error of the correction for the cell's size.", "HSE06 often makes so wide a gap too narrow, by a few tenths of an eV or, in the widest, by over 2 eV, so levels may lie further from one edge or both than is given, and one just inside the true gap may be missed.", "Another form of this crystal is 2 meV per atom lower, so this one may be unstable to a distortion that this supercell can't hold."]}, "run_times": {"this_property": ["Our DFT code, r²SCAN single point (18 atoms, 45 k-points): 8 s on 4 vCPUs (AMD EPYC).", "Our DFT code, HSE06 single point with band energies (18 atoms, 30 k-points, bands at 1 k-point): 49 s on 16 vCPUs (AMD EPYC).", "Our DFT code, r²SCAN single point with band energies (18 atoms, 108 k-points, bands at 4 k-points): 11 s on 4 vCPUs (AMD EPYC).", "Our DFT code, r²SCAN DFPT Γ-point phonons, permittivity and Born charges with their ground state (18 atoms, 45 k-points, further k-points of its own for the field's response): 22 s on 16 vCPUs (AMD EPYC).", "pydefect, finite-size charge corrections, 22 runs: 2 to 4 s each on 4 vCPUs (Intel Xeon), summing to 51 s.", "Its runs, timed or not, include those on the perfect crystal, and the semilocal search for the defect's structures."]}}